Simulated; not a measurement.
{"material": "amorphous SiO₂/largely crystalline HfO₂ with an oxide layer of 75% Lu and 25% Zr", "family": "dipole layers between amorphous silica and largely crystalline hafnia", "design": {"dopant": "Lu", "codopant": "Zr", "share": 25}, "added_cations_1e14_per_cm2": {"Lu": 5.44, "Zr": 1.81}, "method": "Learned potentials made this structure. NEP89 quenched the two films, and PET-MAD relaxed them, and then, with every mass set to 25 u, melted the middle of the stack at 5000 K, held it at 3200 K for 4.5 ps, cooled it to 1400 K in 9 ps and then to 100 K, and relaxed it. r²SCAN at 500 eV (PAW, Γ point, dipole correction) then relaxed it for up to 12 steps, towards 0.12 eV/Å. Atoms tagged 0 stayed where the potentials put them, and those tagged 2 moved as one body. The undoped stacks' and crystalline oxides' values were calculated beforehand in the DFT code, with the same PAW files. A threshold shift is the vacuum step of a blank, which is the same stack with a layer of HfO₂, less this stack's.", "check_against_measurements": "This method missed its check: for six elements, differences between mean shifts were 0.32 V off, where 0.25 was allowed and predicting no change gives 0.44. That supports a large change's direction, and not its size. The other quantities are unchecked. No measured shift was compared for Lu. No measured shift was compared for Zr.", "limits": "There is no silicon channel, gate metal or fixed charge, and the layer was put at the interface by hand. The potentials have no explicit long-range electrostatics. PET-MAD's energies favour large dipoles more than r²SCAN's do, so it probably exaggerates differences between layers. The slab's free faces can set its gap. The melt's height is fixed by an assumed volume for each oxide, which the added thickness mostly repeats.", "note": "This is one small glass. Its step scatters from glass to glass by 0.6 to 1.2 V, depending on the layer, so only the mean of many is a prediction. A state's shares are as the DFT code divides it among the atoms, and another division would give other shares.", "zero_of_the_shifts": "The blank only adds HfO₂ to HfO₂, which should shift nothing, yet its vacuum step lies 0.26 ± 0.05 V from that of the stack with no layer, for an unknown cause. So the zero of these shifts is unsure by about that much, and those from the blank were mostly more negative than the measured ones. This layer's mean shift is negative from the blank and positive from the stack with no layer, so the calculation doesn't show which way it moves a threshold.", "threshold_shift_of_all_cells_V": {"mean": -0.255, "standard_error": 0.071, "cells": 127, "mean_from_the_stack_with_no_layer": 0.009}, "r2SCAN": {"vacuum_step_hafnia_less_silica_eV": -0.712, "slab_gap_eV": 3.942, "highest_filled_state_shares": {"O": 0.94, "Si": 0.0, "Hf": 0.05, "Lu": 0.0, "Zr": 0.0}, "lowest_empty_state_shares": {"O": 0.46, "Si": 0.0, "Hf": 0.53, "Lu": 0.0, "Zr": 0.01}, "threshold_shift_V": -0.204, "largest_force_left_eV_per_angstrom": 0.048, "dopants": {"Lu": {"effective_coordination_number": 5.07, "oxygen_bond_angstrom": 2.199, "share_of_its_oxygens_on_Si": 0.3, "share_of_its_oxygens_on_Hf": 0.61}, "Zr": {"effective_coordination_number": 4.03, "oxygen_bond_angstrom": 2.013, "share_of_its_oxygens_on_Si": 0.33, "share_of_its_oxygens_on_Hf": 0.33}}, "Si_O_Si_bridges": 44, "oxygens_on_one_Si": 8, "O_O_bonds": 0}, "structure_from_the_learned_potentials": {"cell_angstrom": [10.5, 10.5, 30.0], "elements": "O O O O O O O O O O Si O O Si O Si O Si Si Si O O Si O Si Si O O O O O O O O O Si Si Si Si O O O O Si Si Si Si O O O O O O Si O Si Si Si O Si Si O O O Si O O O O O O O O O Hf O O Hf O O O O Hf Hf O Hf Hf O O O O O O O Hf Hf Hf O O O Hf O O O O Hf O O O O O Hf Hf O O O O Hf O O O Hf Hf O O Hf Hf O O O Hf O Hf O O Hf Hf O Hf O Hf O O O Lu O O O O O O Lu O O Lu O Zr Lu Lu O Lu O Zr O O", "tags": "111111010110011001101100110001111110100000001100101011010100010101000000212212122222111121121111122112211112221212222211212122112222211111212211111111111111111111111", "positions_angstrom": [[1.744, 4.921, 12.031], [3.363, 6.539, 13.332], [9.204, 9.877, 11.066], [1.119, 0.504, 10.579], [9.688, 5.02, 11.563], [10.454, 4.335, 13.949], [4.453, 9.65, 7.199], [7.107, 0.48, 15.836], [8.537, 1.467, 6.75], [8.743, 7.258, 10.979], [3.269, 5.403, 12.197], [7.376, 3.233, 5.437], [0.946, 4.693, 7.439], [3.448, 2.545, 12.924], [5.695, 0.179, 11.053], [6.876, 3.673, 9.361], [5.668, 2.308, 6.962], [5.611, 0.293, 12.67], [1.445, 2.095, 10.737], [7.638, 4.477, 6.478], [7.466, 4.816, 10.358], [6.977, 2.127, 9.863], [7.037, 1.801, 6.222], [3.736, 7.984, 9.258], [7.864, 1.149, 14.562], [10.303, 10.261, 9.964], [4.227, 7.091, 6.851], [0.634, 2.072, 7.031], [2.06, 8.692, 7.332], [10.037, 8.594, 13.132], [4.098, 4.09, 12.878], [3.914, 5.81, 10.773], [7.498, 8.709, 12.692], [0.355, 2.73, 11.761], [1.347, 9.897, 14.527], [10.15, 5.696, 7.463], [10.239, 9.634, 14.418], [1.544, 3.213, 7.768], [5.978, 0.838, 9.609], [6.539, 0.26, 5.845], [0.088, 8.867, 9.165], [5.784, 6.479, 8.828], [7.687, 3.846, 7.976], [4.573, 2.698, 8.088], [6.044, 7.995, 12.676], [4.77, 6.974, 10.011], [0.469, 8.68, 7.583], [9.09, 5.178, 6.338], [5.62, 7.737, 11.132], [5.279, 3.87, 9.003], [5.135, 9.301, 13.213], [10.352, 9.984, 6.807], [2.891, 2.258, 11.441], [8.904, 8.554, 11.953], [9.738, 0.863, 8.937], [0.307, 4.235, 12.372], [5.798, 6.813, 7.22], [8.832, 5.734, 10.421], [4.536, 1.378, 9.044], [9.944, 0.983, 7.337], [3.575, 8.362, 7.669], [7.828, 2.707, 15.014], [6.461, 5.6, 6.391], [6.69, 2.768, 20.653], [6.073, 9.755, 7.062], [4.483, 1.335, 13.231], [9.519, 5.755, 8.956], [6.605, 8.215, 6.91], [3.15, 3.108, 7.427], [6.627, 10.364, 8.478], [1.504, 2.949, 9.356], [10.481, 7.232, 7.066], [4.67, 1.281, 22.745], [10.241, 7.83, 20.623], [1.168, 8.002, 24.135], [1.166, 9.256, 22.552], [4.306, 7.158, 15.861], [6.417, 5.417, 23.035], [10.081, 3.917, 16.735], [1.17, 6.53, 22.747], [6.416, 4.043, 24.505], [8.164, 9.258, 22.552], [9.918, 5.419, 23.035], [4.67, 2.75, 24.137], [4.381, 9.31, 19.234], [1.152, 6.216, 20.256], [8.009, 1.087, 19.891], [1.057, 1.059, 19.26], [8.168, 6.533, 22.745], [0.938, 6.181, 18.369], [1.167, 3.633, 19.453], [1.171, 4.004, 22.555], [3.342, 9.564, 16.261], [2.325, 7.98, 20.303], [0.017, 7.31, 17.042], [0.868, 9.492, 20.08], [10.491, 2.509, 18.138], [2.92, 1.603, 24.562], [2.918, 4.044, 24.513], [9.957, 5.24, 21.002], [8.172, 4.49, 20.442], [9.913, 1.604, 24.562], [2.92, 6.854, 24.563], [6.227, 7.899, 20.88], [8.113, 6.323, 19.442], [4.358, 7.449, 20.489], [1.225, 6.786, 15.588], [6.417, 9.294, 24.51], [8.168, 1.286, 22.736], [4.668, 6.532, 22.743], [2.79, 0.277, 20.938], [9.916, 0.168, 23.036], [1.826, 2.231, 20.629], [6.417, 6.852, 24.562], [9.918, 6.854, 24.561], [4.674, 9.257, 22.55], [4.665, 4.005, 22.554], [2.918, 0.168, 23.035], [0.31, 8.96, 18.232], [3.756, 2.448, 20.039], [1.167, 1.281, 22.752], [4.666, 8.46, 17.39], [4.67, 8.002, 24.135], [9.781, 0.186, 20.928], [2.918, 9.295, 24.504], [8.168, 2.752, 24.131], [4.788, 0.563, 20.046], [8.068, 9.516, 19.283], [8.168, 4.01, 22.549], [6.422, 1.601, 24.56], [8.167, 8.002, 24.136], [9.916, 4.045, 24.506], [6.42, 0.165, 23.034], [3.157, 5.572, 20.838], [9.083, 2.896, 19.696], [5.167, 3.917, 20.206], [8.149, 8.091, 20.608], [8.77, 6.382, 16.651], [1.168, 2.754, 24.139], [4.38, 1.776, 16.261], [2.919, 5.416, 23.04], [9.913, 9.295, 24.507], [6.573, 8.338, 17.14], [6.452, 0.186, 20.996], [6.837, 6.169, 17.716], [4.769, 6.803, 18.64], [6.509, 4.868, 15.881], [7.002, 0.883, 13.213], [8.898, 1.184, 17.955], [9.675, 8.921, 15.767], [6.305, 5.337, 20.997], [8.702, 4.64, 15.33], [9.357, 0.518, 14.288], [6.068, 6.665, 13.533], [8.241, 9.763, 17.162], [6.157, 4.153, 18.475], [2.758, 0.97, 15.677], [6.242, 2.426, 16.854], [1.466, 4.033, 15.552], [2.357, 2.432, 14.114], [2.63, 8.046, 14.752], [3.45, 4.528, 15.668], [4.87, 5.524, 14.854], [6.139, 1.13, 18.611], [1.44, 2.063, 16.653]]}, "structure_after_r2SCAN": {"cell_angstrom": [10.5, 10.5, 30.0], "elements": "O O O O O O O O O O Si O O Si O Si O Si Si Si O O Si O Si Si O O O O O O O O O Si Si Si Si O O O O Si Si Si Si O O O O O O Si O Si Si Si O Si Si O O O Si O O O O O O O O O Hf O O Hf O O O O Hf Hf O Hf Hf O O O O O O O Hf Hf Hf O O O Hf O O O O Hf O O O O O Hf Hf O O O O Hf O O O Hf Hf O O Hf Hf O O O Hf O Hf O O Hf Hf O Hf O Hf O O O Lu O O O O O O Lu O O Lu O Zr Lu Lu O Lu O Zr O O", "tags": "111111010110011001101100110001111110100000001100101011010100010101000000212212122222111121121111122112211112221212222211212122112222211111212211111111111111111111111", "positions_angstrom": [[1.816, 4.81, 11.959], [3.462, 6.409, 13.262], [9.187, 9.858, 11.053], [1.139, 0.459, 10.541], [9.753, 5.004, 11.542], [10.565, 4.23, 13.902], [4.453, 9.65, 7.199], [7.284, 0.142, 15.734], [8.537, 1.467, 6.75], [8.732, 7.226, 10.926], [3.338, 5.298, 12.124], [7.376, 3.233, 5.437], [0.946, 4.693, 7.439], [3.515, 2.448, 12.852], [5.727, 0.12, 11.025], [6.876, 3.673, 9.361], [5.668, 2.308, 6.962], [5.685, 0.194, 12.643], [1.469, 2.044, 10.707], [7.638, 4.477, 6.478], [7.489, 4.784, 10.374], [6.972, 2.126, 9.861], [7.037, 1.801, 6.222], [3.736, 7.984, 9.258], [8.008, 0.889, 14.495], [10.292, 10.253, 9.962], [4.227, 7.091, 6.851], [0.634, 2.072, 7.031], [2.06, 8.692, 7.332], [10.173, 8.45, 12.979], [4.192, 3.98, 12.764], [3.936, 5.764, 10.702], [7.577, 8.617, 12.715], [0.366, 2.665, 11.72], [1.523, 9.724, 14.389], [10.15, 5.696, 7.463], [10.421, 9.437, 14.292], [1.544, 3.213, 7.768], [5.978, 0.838, 9.609], [6.539, 0.26, 5.845], [0.088, 8.867, 9.165], [5.784, 6.479, 8.828], [7.687, 3.846, 7.976], [4.573, 2.698, 8.088], [6.118, 7.906, 12.667], [4.775, 6.971, 10.006], [0.469, 8.68, 7.583], [9.09, 5.178, 6.338], [5.643, 7.708, 11.125], [5.279, 3.87, 9.003], [5.212, 9.212, 13.206], [10.352, 9.984, 6.807], [2.93, 2.167, 11.381], [8.949, 8.497, 11.907], [9.738, 0.863, 8.937], [0.368, 4.173, 12.321], [5.798, 6.813, 7.22], [8.853, 5.701, 10.422], [4.536, 1.378, 9.044], [9.944, 0.983, 7.337], [3.575, 8.362, 7.669], [7.988, 2.426, 15.008], [6.461, 5.6, 6.391], [6.829, 2.386, 20.545], [6.073, 9.755, 7.062], [4.552, 1.243, 13.178], [9.519, 5.755, 8.956], [6.605, 8.215, 6.91], [3.15, 3.108, 7.427], [6.627, 10.364, 8.478], [1.504, 2.949, 9.356], [10.481, 7.232, 7.066], [4.833, 0.918, 22.602], [10.404, 7.496, 20.494], [1.331, 7.64, 23.992], [1.328, 8.893, 22.409], [4.453, 6.967, 15.755], [6.58, 5.055, 22.892], [10.19, 3.615, 16.654], [1.333, 6.168, 22.604], [6.579, 3.68, 24.362], [8.327, 8.895, 22.409], [10.08, 5.057, 22.892], [4.833, 2.388, 23.994], [4.544, 8.975, 19.159], [1.305, 5.872, 20.12], [8.188, 0.72, 19.803], [1.205, 0.711, 19.116], [8.33, 6.171, 22.602], [1.082, 5.834, 18.228], [1.314, 3.282, 19.325], [1.334, 3.642, 22.412], [3.517, 9.388, 16.2], [2.473, 7.642, 20.123], [0.182, 7.004, 16.929], [1.039, 9.147, 19.948], [10.64, 2.178, 18.015], [3.082, 1.24, 24.419], [3.08, 3.681, 24.37], [10.11, 4.898, 20.858], [8.327, 4.139, 20.287], [10.076, 1.242, 24.419], [3.082, 6.492, 24.42], [6.385, 7.541, 20.75], [8.28, 5.989, 19.32], [4.52, 7.101, 20.34], [1.427, 6.487, 15.499], [6.58, 8.932, 24.367], [8.331, 0.923, 22.593], [4.831, 6.17, 22.6], [2.925, -0.072, 20.802], [10.078, -0.194, 22.893], [1.97, 1.878, 20.494], [6.579, 6.489, 24.419], [10.08, 6.491, 24.418], [4.837, 8.894, 22.407], [4.828, 3.643, 22.411], [3.08, -0.194, 22.892], [0.402, 8.65, 18.095], [3.904, 2.111, 19.923], [1.33, 0.918, 22.609], [4.861, 8.23, 17.286], [4.832, 7.639, 23.992], [9.954, -0.143, 20.795], [3.081, 8.932, 24.361], [8.331, 2.39, 23.988], [4.949, 0.228, 19.963], [8.239, 9.17, 19.171], [8.331, 3.647, 22.406], [6.585, 1.238, 24.416], [8.33, 7.64, 23.993], [10.079, 3.683, 24.363], [6.583, -0.197, 22.891], [3.313, 5.238, 20.696], [9.25, 2.529, 19.607], [5.343, 3.549, 20.08], [8.306, 7.733, 20.486], [8.928, 6.135, 16.54], [1.331, 2.391, 23.996], [4.586, 1.581, 16.11], [3.082, 5.053, 22.896], [10.076, 8.933, 24.364], [6.759, 8.052, 17.042], [6.626, -0.184, 20.868], [6.986, 5.891, 17.619], [4.944, 6.509, 18.476], [6.645, 4.665, 15.766], [7.092, 0.767, 13.156], [9.016, 0.873, 17.833], [9.905, 8.652, 15.613], [6.462, 4.98, 20.858], [8.825, 4.386, 15.255], [9.502, 0.294, 14.175], [6.159, 6.539, 13.457], [8.461, 9.423, 17.054], [6.44, 3.819, 18.388], [2.955, 0.788, 15.558], [6.46, 2.088, 16.803], [1.616, 3.896, 15.52], [2.44, 2.343, 14.043], [2.778, 7.862, 14.704], [3.618, 4.334, 15.599], [5.015, 5.322, 14.762], [6.233, 0.77, 18.496], [1.656, 1.855, 16.575]]}, "run_times": ["melt and quench of 2 cells with the learned potential PET-MAD, 64 runs (165 atoms): 2,137 to 4,841 s each on 4 vCPUs (AMD EPYC, Intel Xeon).", "r²SCAN relaxation, 127 runs (165 atoms): 140 to 736 s each on 16 vCPUs (AMD EPYC, Intel Xeon).", "HSE06 single point, 4 runs (165 atoms): 404 to 910 s each on 16 vCPUs (AMD EPYC, Intel Xeon)."]}